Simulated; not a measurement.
{"formula": "SnSeS", "space_group": "C2/m", "property": "orbital make-up of the electronic states", "method": {"name": "r²SCAN+rVV10, with Löwdin's projections of the states", "program": "our DFT code", "known_error": "In our tests on 61 crystals, our DFT code and VASP agreed within 0.05 eV on a centre and 1 point on a share nine times in ten, but another choice of orbitals often changes a share by 10 to 60% of itself, and typically moves a centre by 0.1 eV, or by 0.3 for an early metal's d and 0.7 for a metal's p."}, "notes": ["Our DFT code projects the states on free atoms' orbitals, made orthogonal by Löwdin's method, and our own script averages over energy, so counts and shares are approximate.", "A shell's centre is the mean energy of the middle 80% of its filled states, over all its element's atoms, and its marks are the means around their 10% and 90% points. Its count includes its share of the bonds, so a formally empty shell has one too.", "Energies are from the valence-band top, and states are counted down to −17 eV. A shell may have gaps between its marks, so its centre is a mean and needn't be a level. Weight in a distant band can pull a mark far out, and the centre too.", "The shares of the highest filled and the lowest empty state are means over any states that are degenerate with them. Those within 0.3 eV can differ, since a flatter band nearby can outweigh that state.", "The rest of the states lies in shells that aren't named, such as most elements' outer s, or in no orbital, as between the atoms.", "These states are calculated without spin–orbit coupling, which would split Se 4p and Sn 5p."], "caution": "The crystal's structure or ground state is in some doubt; see the notes after the results.", "structure": {"cell": {"a": 12.623, "b": 3.747, "c": 6.472, "beta": 100.68}, "sites": [["Sn", "4i", 0.2507, 0, 0.2469], ["Se", "4i", 0.3785, 0, 0.6308], ["S", "4i", 0.1337, 0, 0.876]], "relaxed_in": "r²SCAN+rVV10", "starting_structure": "a calculated one from the Alexandria database"}, "values": {"filled_shells": {"Sn 5s": {"electrons_per_atom": 1.2, "centre_eV": -7.63, "lower_mark_eV": -13.6, "upper_mark_eV": -5.4}, "Sn 5p": {"electrons_per_atom": 2.0, "centre_eV": null, "lower_mark_eV": null, "upper_mark_eV": -1.9}, "Se 4p": {"electrons_per_atom": 4.4, "centre_eV": -1.93, "lower_mark_eV": -5.3, "upper_mark_eV": -0.4}, "S 3p": {"electrons_per_atom": 4.6, "centre_eV": -2.29, "lower_mark_eV": -5.5, "upper_mark_eV": -0.6}}, "shares_within_0.3_eV_of_the_valence_band_top_percent": {"Se 4p": 67, "S 3p": 29, "Sn 5p": 1, "the rest": 2}, "shares_within_0.3_eV_of_the_conduction_band_bottom_percent": {"Sn 5s": 38, "Se 4p": 29, "S 3p": 24, "Sn 5p": 1, "the rest": 7}, "shares_of_the_highest_filled_state_percent": {"Se 4p": 88, "S 3p": 9, "Sn 5p": 1, "the rest": 2}, "shares_of_the_lowest_empty_state_percent": {"Sn 5s": 39, "Se 4p": 27, "S 3p": 27, "the rest": 7}}, "ground_state": {"method": "r²SCAN+rVV10", "program": "our DFT code", "energy_above_hull_meV_per_atom": 9, "magnetic_order": "none"}, "notes_on_the_results": {"notes": ["Part of Sn 5p lies far down, among the s bands, which pull its lower mark down to −12.9 eV, and can pull its centre too, which comes out at −5.50 eV, so neither is given as a value.", "The remaining notes are on the crystal's structure and ground state.", "At its size, the gap in r²SCAN+rVV10 is typically 20 to 40% too narrow, by our tests, and can be under half the real one."]}, "run_times": {"this_property": ["Our DFT code, r²SCAN+rVV10 single point with density of states (6 atoms, 320 k-points, 2,304-point k-mesh for the density of states): 42 s on 16 vCPUs (AMD EPYC)."]}}